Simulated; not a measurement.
{"formula": "Ca3Pt7Al2", "space_group": "R-3m", "property": "optical response and colour of a metal", "method": {"name": "r²SCAN", "program": "dft", "known_error": "In our tests on 21 metals, its reflectance near 633 nm missed the measured one by 4 percentage points in the median, but by 19 to 28 in copper, TiN and AuAl₂, and in an earlier test by 38 in VN."}, "notes": ["The spectrum is that of independent particles, without local fields or spin–orbit coupling. The free electrons' damping isn't calculated, but taken as 0.1 eV. The transitions between bands are smeared by 0.1 eV, and their lifetimes, which would smooth peaks and dips, are left out.", "A reflectance is a flat surface's at normal incidence, and the colour is that of its mirror reflection in daylight. They and ε are means over polarisations. The film is free-standing and has that mean ε, and the sunlight is AM1.5G. The sphere is far smaller than the wavelength, and a value for a range is a mean over photon energy. The dip is the lowest clear local minimum from 390 to 750 nm, and its place is only rough.", "The lowest plasmon is taken as the first energy at which ε₁ rises through zero with an ε₂ under 2, or under 5 if that zero is sharp."], "structure": {"cell": {"a": 5.528, "c": 24.8}, "sites": [["Ca", "3a", 0, 0, 0], ["Ca", "6c", 0, 0, 0.1401], ["Pt", "3b", 0, 0, 0.5], ["Pt", "18h", 0.166, 0.834, 0.2558], ["Al", "6c", 0, 0, 0.3338]], "relaxed_in": "r²SCAN", "starting_structure": "a guess, made by putting other elements into another crystal's structure, and relaxing or resizing it with learned potentials"}, "values": {"unscreened_plasma_energy_of_free_electrons_eV": 3.09, "least_unscreened_plasma_energy_over_polarisations_eV": 2.9, "polarisation_of_plasmon_and_onset": "along c", "lowest_plasmon_eV": null, "interband_onset_eV": null, "reflectance_percent": {"450 nm": 58, "550 nm": 62, "633 nm": 60, "650 nm": 59}, "permittivity_at_633_nm": {"ε1": -3.6, "ε2": 20}, "dip_in_reflectance": {"wavelength_nm": 690, "reflectance_percent": 58}, "interband_ε2": {"0.5 eV": 77, "0.75 eV": 66, "1 eV": 52, "1.25 eV": 39, "1.5 eV": 25, "2 eV": 21, "3 eV": 9.7, "5 eV": 4.9}, "plasmonic_quality_−ε1/ε2_at_633_nm": 0.17, "colour_CIELAB": {"L*": 83, "a*": -1, "b*": 3, "C*": 3}, "sunlight_absorbed_by_an_opaque_piece_percent": 37, "daylight_through_a_10_nm_film_percent": 24, "width_of_hyperbolic_range_eV": 0.0, "absorption_of_a_small_sphere_in_water_um2_per_um3": {"400 to 700 nm": 18, "700 to 1350 nm": 4.6}, "mean_interband_ε2_from_800_to_2500_nm": 51}, "ground_state": {"method": "r²SCAN", "program": "dft", "energy_above_hull_meV_per_atom": 5, "magnetic_order": "none"}, "notes_on_the_results": {"notes": ["The free electrons' plasma energy is 3.09 eV (2.9 across c and 3.4 along c). The plasmon is given for light polarised along c, where the crystal conducts best. That polarisation's ε₁ first rises through zero at 0.36 eV, but with an ε₂ of 123 that is too damped to count as a plasmon. That polarisation has no plasmon up to 24 eV.", "For light polarised along c, the ε₂ of the transitions between bands is already over 1 at 0.3 eV, the lowest energy that is looked at, so no onset is given.", "At 633 nm, by axis, ε is 3.7 + 22i across c and −18 + 17i along c. Depending on the polarisation, it reflects 53% across c and 75% along c, a contrast of 22 points.", "The absorption of a small sphere of it in water has no strong, clear peak between 0.5 and 5 eV, but rises to 65 μm² per μm³ by 5 eV. The sphere's plasmon needs ε₁ near −3.5 and a small ε₂.", "From 5.51 eV to 8 eV, the highest that is looked at, ε₁ is negative for one polarisation and positive for another, and that is the widest of several such stretches. But to count as hyperbolic it has to be larger in size than ε₂ in both, and no such range is 0.05 eV wide. Within that stretch it comes nearest at 5.93 eV, where ε is 0.80 + 5.4i across c and −0.75 + 5.1i along c."]}, "run_times": {"this_property": ["r²SCAN single point with independent-particle optics (12 atoms, 320 k-points, 197 bands, k·p interpolation between the k-points): 2.7 min on 4 vCPUs (AMD EPYC)."]}}